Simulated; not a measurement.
{"material": "amorphous SiO₂/largely crystalline HfO₂ with an oxide layer of 50% B and 50% Ca, at 10.9×10¹⁴ cations/cm²", "family": "thinner and thicker dipole layers between amorphous silica and largely crystalline hafnia", "design": {"dopant": "B", "codopant": "Ca", "share": 50, "cations": 12}, "added_cations_1e14_per_cm2": {"B": 5.44, "Ca": 5.44}, "method": "Learned potentials made this structure. NEP89 quenched the two films, and PET-MAD relaxed them, and then, with every mass set to 25 u, melted the middle of the stack at 5000 K, held it at 3200 K for 4.5 ps, cooled it to 1400 K in 9 ps and then to 100 K, and relaxed it. r²SCAN at 500 eV (PAW, Γ point, dipole correction) then relaxed it for up to 12 steps, towards 0.12 eV/Å. Atoms tagged 0 stayed where the potentials put them, and those tagged 2 moved as one body. The undoped stacks' and crystalline oxides' values were calculated beforehand in the DFT code, with the same PAW files. A threshold shift is the vacuum step of a blank, which is the same stack with a layer of HfO₂, less this stack's. The blank's layer has as many cations as this one. What HSE06 adds to the blank is taken from a blank with eight. No cell was tested for whether bonds still join the silica to the hafnia.", "check_against_measurements": "At this dose the method failed its check. With La, Al and Y, mean shifts from the blank were 0.37 V off, where predicting no shift gives 0.29, though the three came out in the measured order. From the stack with no layer, which wasn't the check's zero, they were 0.20 V off. The measured values were interpolated or scaled from other doses, and the other elements and quantities are unchecked at this one. No measured shift was compared for B. No measured shift was compared for Ca.", "limits": "There is no silicon channel, gate metal or fixed charge, and the layer was put at the interface by hand. The potentials have no explicit long-range electrostatics. PET-MAD's energies favour large dipoles more than r²SCAN's do, so it probably exaggerates differences between layers. The slab's free faces can set its gap. The melt's height is fixed by an assumed volume for each oxide, which the added thickness mostly repeats.", "note": "This is one small glass. Its step scatters from glass to glass by 0.6 to 1.2 V, depending on the layer, so only the mean of many is a prediction. A state's shares are as the DFT code divides it among the atoms, and another division would give other shares.", "zero_of_the_shifts": "The blank only adds HfO₂ to HfO₂, which should shift nothing, yet its vacuum step lies 0.41 ± 0.05 V from that of the stack with no layer, for an unknown cause. So the zero of these shifts is unsure by about that much, and those from the blank were mostly more negative than the measured ones.", "threshold_shift_of_all_cells_V": {"mean": -0.853, "standard_error": 0.074, "cells": 128, "mean_from_the_stack_with_no_layer": -0.443}, "r2SCAN": {"vacuum_step_hafnia_less_silica_eV": -0.446, "slab_gap_eV": 2.903, "highest_filled_state_shares": {"Si": 0.0, "O": 0.93, "Hf": 0.01, "Ca": 0.02, "B": 0.03}, "lowest_empty_state_shares": {"Si": 0.44, "O": 0.55, "Hf": 0.0, "Ca": 0.01, "B": 0.0}, "threshold_shift_V": -0.902, "largest_force_left_eV_per_angstrom": 0.077, "dopants": {"B": {"effective_coordination_number": 3.1, "oxygen_bond_angstrom": 1.389, "share_of_its_oxygens_on_Si": 0.21, "share_of_its_oxygens_on_Hf": 0.68}, "Ca": {"effective_coordination_number": 5.09, "oxygen_bond_angstrom": 2.334, "share_of_its_oxygens_on_Si": 0.41, "share_of_its_oxygens_on_Hf": 0.62}}, "Si_O_Si_bridges": 41, "oxygens_on_one_Si": 13, "O_O_bonds": 0}, "structure_from_the_learned_potentials": {"cell_angstrom": [10.5, 10.5, 30.0], "elements": "Si O Si Si Si O O O O Si O O Si O O O O O Si O O Si O O Si Si O Si O Si O O O O Si O O Si O Si O O O Si Si O Si Si Si O Si O O O Si O O O O O O O O Si O O O O O Si O O O Hf Hf Hf Hf Hf Hf O Hf O Hf O O O O O Hf Hf O O O O Hf O O O Hf O O O O O Hf O O O O Hf Hf Hf Hf O O O O O O O O Hf O Hf O O O Hf O O O O Hf O O O O Hf O Hf O O Hf O Ca B O O O O Ca O O B B Ca O O B Ca O B O O O Ca O B Ca O O", "tags": "111101100011101111100011001001100010010001111001001111000110010000110111121221211111212122211222211112121211212212112211112112211122112222221222111111111111111111111111111", "positions_angstrom": [[8.22, 9.888, 14.278], [0.286, 0.19, 11.599], [4.319, 7.4, 14.172], [2.203, 7.23, 9.781], [8.864, 7.868, 6.619], [9.356, 2.254, 12.442], [1.351, 5.925, 10.251], [5.533, 2.681, 6.956], [7.373, 4.471, 6.316], [2.384, 2.802, 9.172], [2.557, 10.377, 12.546], [9.606, 4.511, 10.542], [5.772, 3.527, 11.176], [10.433, 10.126, 8.847], [5.674, 2.162, 10.29], [8.771, 1.06, 10.139], [8.975, 8.075, 10.776], [4.711, 10.282, 10.954], [8.328, 7.336, 9.613], [9.747, 3.645, 5.667], [7.304, 3.575, 8.76], [9.928, 2.061, 6.047], [3.384, 8.012, 15.416], [6.88, 10.499, 14.952], [4.35, 5.27, 9.076], [6.373, 3.944, 7.466], [2.048, 8.44, 10.877], [0.784, 9.171, 7.835], [3.167, 4.187, 8.957], [0.741, 4.511, 10.83], [1.277, 4.293, 12.298], [6.188, 0.344, 5.937], [8.029, 0.079, 7.783], [1.421, 7.861, 8.52], [8.322, 3.496, 12.911], [2.064, 2.247, 7.708], [4.922, 0.519, 8.29], [4.419, 2.509, 13.747], [10.311, 8.581, 6.698], [8.949, 4.845, 6.449], [3.718, 6.763, 9.155], [0.501, 5.721, 18.68], [3.314, 6.318, 13.47], [8.523, 4.549, 9.341], [4.658, 0.979, 9.86], [1.906, 10.106, 7.151], [2.13, 1.106, 6.575], [9.26, 0.776, 11.686], [5.07, 1.144, 6.79], [5.334, 5.141, 7.807], [4.183, 10.146, 12.519], [4.566, 8.718, 13.137], [3.176, 1.643, 9.963], [7.674, 5.907, 9.742], [7.746, 10.481, 6.177], [3.649, 1.097, 5.991], [9.071, 6.394, 5.944], [5.218, 4.832, 10.379], [7.323, 3.727, 11.621], [9.815, 1.931, 7.676], [0.899, 1.515, 5.576], [4.657, 0.946, 13.36], [9.45, 4.824, 8.006], [9.256, 0.728, 8.615], [8.181, 7.773, 8.104], [7.981, 8.925, 5.737], [4.895, 3.41, 12.495], [5.304, 2.819, 15.063], [8.751, 1.072, 5.46], [1.335, 9.441, 11.999], [8.302, 8.303, 14.419], [1.061, 3.166, 9.967], [1.691, 6.47, 20.815], [6.992, 9.15, 24.111], [3.887, 8.048, 17.379], [8.742, 6.566, 23.012], [5.24, 1.314, 23.01], [3.359, 2.507, 19.961], [5.24, 6.563, 23.013], [2.064, 3.942, 20.425], [7.004, 6.206, 20.184], [5.128, 1.462, 17.685], [3.332, 10.018, 20.433], [9.897, 3.361, 19.202], [1.739, 10.445, 24.481], [0.414, 6.137, 14.316], [10.495, 5.157, 22.533], [3.556, 5.998, 18.242], [10.491, 9.152, 24.112], [1.74, 6.564, 23.017], [10.488, 10.406, 22.528], [1.871, 1.184, 20.903], [5.887, 8.352, 17.031], [3.489, 10.402, 22.526], [10.491, 3.9, 24.114], [6.992, 2.427, 22.722], [1.738, 2.751, 24.537], [4.761, 3.92, 20.168], [6.185, 10.264, 16.746], [4.002, 10.155, 16.859], [8.9, 5.986, 20.803], [8.742, 8.001, 24.539], [9.144, 5.331, 15.718], [5.24, 10.442, 24.482], [5.9, 3.507, 18.193], [10.492, 7.683, 22.722], [10.448, 0.486, 18.593], [8.857, 1.028, 20.769], [8.739, 10.443, 24.486], [0.102, 4.77, 20.357], [8.742, 1.315, 23.011], [3.491, 9.15, 24.11], [0.101, 0.036, 20.431], [1.741, 8.004, 24.54], [4.778, 1.1, 20.776], [1.812, 8.276, 17.603], [6.993, 10.4, 22.526], [3.49, 7.676, 22.724], [2.473, 4.979, 16.302], [1.603, 9.076, 20.332], [0.305, 3.827, 14.739], [8.891, 1.718, 18.481], [10.49, 2.434, 22.719], [2.045, 4.966, 14.172], [7.133, 2.519, 19.23], [6.992, 7.677, 22.723], [8.738, 5.192, 24.483], [3.481, 5.539, 20.348], [5.15, 6.549, 20.911], [6.645, 5.368, 18.497], [5.241, 2.75, 24.536], [3.487, 5.15, 22.53], [0.663, 7.669, 19.038], [7.366, 8.091, 19.624], [6.988, 5.151, 22.528], [3.49, 2.427, 22.723], [5.239, 5.192, 24.486], [3.489, 3.899, 24.113], [8.742, 2.751, 24.539], [1.738, 1.316, 23.008], [3.574, 3.614, 17.973], [5.241, 8.002, 24.537], [6.991, 3.898, 24.111], [1.741, 5.194, 24.493], [7.446, 6.785, 16.023], [9.936, 5.026, 14.61], [8.351, 10.369, 12.675], [3.064, 0.847, 18.722], [0.659, 8.641, 13.173], [7.498, 2.954, 14.183], [9.46, 7.18, 12.92], [1.015, 0.911, 15.563], [5.643, 6.736, 14.716], [3.166, 4.836, 17.436], [3.982, 0.709, 17.712], [1.051, 1.99, 13.54], [9.544, 1.944, 16.579], [9.587, 8.758, 20.12], [6.637, 3.082, 15.243], [6.826, 0.039, 20.222], [4.295, 8.806, 19.298], [10.199, 0.994, 15.822], [6.984, 3.416, 16.506], [9.476, 10.481, 15.148], [9.253, 7.766, 18.084], [0.053, 4.153, 16.972], [2.934, 2.997, 14.074], [8.668, 8.255, 19.198], [1.152, 8.978, 15.386], [9.07, 4.864, 13.293], [7.589, 0.112, 18.068]]}, "structure_after_r2SCAN": {"cell_angstrom": [10.5, 10.5, 30.0], "elements": "Si O Si Si Si O O O O Si O O Si O O O O O Si O O Si O O Si Si O Si O Si O O O O Si O O Si O Si O O O Si Si O Si Si Si O Si O O O Si O O O O O O O O Si O O O O O Si O O O Hf Hf Hf Hf Hf Hf O Hf O Hf O O O O O Hf Hf O O O O Hf O O O Hf O O O O O Hf O O O O Hf Hf Hf Hf O O O O O O O O Hf O Hf O O O Hf O O O O Hf O O O O Hf O Hf O O Hf O Ca B O O O O Ca O O B B Ca O O B Ca O B O O O Ca O B Ca O O", "tags": "111101100011101111100011001001100010010001111001001111000110010000110111121221211111212122211222211112121211212212112211112112211122112222221222111111111111111111111111111", "positions_angstrom": [[8.184, 9.745, 14.16], [0.312, 0.191, 11.531], [4.273, 7.255, 13.941], [2.213, 7.227, 9.766], [8.864, 7.868, 6.619], [9.383, 2.216, 12.381], [1.328, 5.94, 10.221], [5.533, 2.681, 6.956], [7.373, 4.471, 6.316], [2.384, 2.802, 9.172], [2.55, 10.356, 12.525], [9.596, 4.529, 10.523], [5.775, 3.518, 11.148], [10.433, 10.126, 8.847], [5.658, 2.188, 10.219], [8.755, 1.06, 10.12], [8.975, 8.116, 10.733], [4.732, 10.319, 10.97], [8.296, 7.351, 9.609], [9.747, 3.645, 5.667], [7.304, 3.575, 8.76], [9.928, 2.061, 6.047], [3.262, 7.731, 15.181], [6.827, 10.382, 14.776], [4.35, 5.27, 9.076], [6.373, 3.944, 7.466], [2.112, 8.465, 10.824], [0.784, 9.171, 7.835], [3.167, 4.187, 8.957], [0.729, 4.509, 10.754], [1.316, 4.223, 12.186], [6.188, 0.344, 5.937], [8.029, 0.079, 7.783], [1.421, 7.861, 8.52], [8.328, 3.417, 12.857], [2.064, 2.247, 7.708], [4.922, 0.519, 8.29], [4.43, 2.522, 13.76], [10.311, 8.581, 6.698], [8.949, 4.845, 6.449], [3.718, 6.763, 9.155], [0.223, 5.528, 18.412], [3.279, 6.257, 13.109], [8.512, 4.556, 9.331], [4.65, 0.989, 9.851], [1.906, 10.106, 7.151], [2.13, 1.106, 6.575], [9.276, 0.742, 11.642], [5.07, 1.144, 6.79], [5.334, 5.141, 7.807], [4.178, 10.144, 12.523], [4.564, 8.697, 13.086], [3.16, 1.643, 9.979], [7.663, 5.914, 9.74], [7.746, 10.481, 6.177], [3.649, 1.097, 5.991], [9.071, 6.394, 5.944], [5.217, 4.835, 10.382], [7.333, 3.66, 11.571], [9.815, 1.931, 7.676], [0.899, 1.515, 5.576], [4.61, 0.928, 13.432], [9.45, 4.824, 8.006], [9.256, 0.728, 8.615], [8.181, 7.773, 8.104], [7.981, 8.925, 5.737], [4.924, 3.346, 12.473], [5.363, 2.864, 15.058], [8.751, 1.072, 5.46], [1.342, 9.427, 11.928], [8.182, 8.158, 14.203], [1.017, 3.169, 9.882], [1.354, 6.287, 20.524], [6.625, 8.944, 23.808], [3.664, 7.802, 17.166], [8.375, 6.359, 22.709], [4.873, 1.108, 22.706], [2.971, 2.28, 19.664], [4.873, 6.357, 22.71], [1.688, 3.729, 20.131], [6.648, 5.971, 19.868], [4.778, 1.237, 17.391], [2.957, 9.806, 20.146], [9.501, 3.197, 18.884], [1.372, 10.238, 24.177], [0.35, 6.104, 14.193], [10.128, 4.951, 22.229], [3.371, 5.795, 18.049], [10.124, 8.946, 23.808], [1.373, 6.358, 22.713], [10.121, 10.2, 22.224], [1.496, 0.98, 20.588], [5.637, 8.17, 16.755], [3.122, 10.195, 22.222], [10.124, 3.694, 23.81], [6.625, 2.221, 22.418], [1.372, 2.544, 24.234], [4.403, 3.676, 19.861], [5.887, 10.076, 16.449], [3.667, 9.916, 16.554], [8.542, 5.778, 20.483], [8.375, 7.795, 24.236], [9.077, 5.181, 15.587], [4.873, 10.236, 24.179], [5.584, 3.221, 17.971], [10.125, 7.476, 22.418], [10.023, 0.379, 18.271], [8.496, 0.856, 20.55], [8.372, 10.237, 24.183], [-0.264, 4.574, 20.06], [8.375, 1.108, 22.708], [3.124, 8.944, 23.807], [-0.316, -0.117, 20.103], [1.374, 7.798, 24.237], [4.388, 0.907, 20.477], [1.576, 8.021, 17.331], [6.626, 10.194, 22.223], [3.123, 7.47, 22.421], [2.359, 4.965, 16.071], [1.22, 8.905, 19.985], [0.295, 3.783, 14.55], [8.502, 1.636, 17.995], [10.123, 2.228, 22.415], [2.008, 5.001, 14.024], [6.749, 2.258, 19.069], [6.625, 7.471, 22.419], [8.371, 4.986, 24.18], [3.124, 5.309, 20.11], [4.802, 6.318, 20.611], [6.338, 5.08, 18.18], [4.874, 2.544, 24.232], [3.12, 4.943, 22.227], [0.328, 7.487, 18.716], [7.018, 7.826, 19.274], [6.621, 4.945, 22.224], [3.123, 2.221, 22.419], [4.872, 4.985, 24.182], [3.122, 3.692, 23.81], [8.375, 2.545, 24.236], [1.371, 1.11, 22.705], [3.219, 3.405, 17.685], [4.874, 7.795, 24.233], [6.624, 3.692, 23.808], [1.374, 4.987, 24.189], [7.37, 6.677, 15.827], [9.894, 4.959, 14.48], [8.362, 10.328, 12.6], [2.706, 0.618, 18.409], [0.619, 8.576, 13.027], [7.552, 2.812, 14.135], [9.442, 7.096, 12.773], [0.97, 0.784, 15.233], [5.586, 6.544, 14.449], [2.966, 4.688, 17.223], [3.635, 0.468, 17.416], [1.124, 2.007, 13.349], [9.516, 1.836, 16.227], [9.212, 8.594, 19.763], [6.741, 2.824, 15.225], [6.487, -0.016, 19.922], [4.005, 8.645, 19.028], [10.167, 0.838, 15.567], [7.101, 2.788, 16.544], [9.439, 10.218, 15.091], [8.916, 7.565, 17.741], [-0.009, 3.933, 16.754], [2.957, 3.037, 14.053], [8.31, 8.042, 18.859], [1.154, 8.922, 15.202], [9.026, 4.815, 13.187], [7.261, -0.05, 17.76]]}, "run_times": ["melt and quench of 2 cells with the learned potential PET-MAD, 64 runs (171 atoms): 2,069 to 6,524 s each on 4 vCPUs (AMD EPYC, Intel Xeon).", "r²SCAN relaxation, 128 runs (171 atoms): 123 to 849 s each on 16 vCPUs (AMD EPYC, Intel Xeon).", "HSE06 single point, 4 runs (171 atoms): 473 to 707 s each on 16 vCPUs (AMD EPYC)."]}